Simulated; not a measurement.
{"formula": "Sn2Sb2Se5", "space_group": "P-3m1", "property": "refractive index and optical absorption", "method": {"name": "r²SCAN+rVV10 by independent particles, moved to HSE06's gap, without excitons, local fields, phonons or spin–orbit coupling", "program": "dft", "known_error": "In our tests on 54 crystals with direct gaps over 1.2 eV, it missed the refractive index measured below the gap by 3% on average, while Abbe numbers were about a quarter too high, and absorption near the edge was often only half the measured."}, "notes": ["Local fields would lower the index and the absorption most for light polarised perpendicular to its layers. In our tests on four layered semiconductors, that index less the one within the layers was 0.2 to 0.6 too high, so a large birefringence may be half the real one, and a small one many times too small or of the wrong sign. If p, d or f levels of Sb form a band edge, spin–orbit coupling mixes them, which can brighten a weak or forbidden transition, though not one that parity forbids, and can shrink the spread between polarisations.", "The remaining notes are on the crystal's structure and ground state.", "The ground state's two gaps alone don't show whether spin–orbit coupling has inverted the bands."], "caution": "Some of these results are doubtful; see the notes after them.", "values": {"refractive_index_at_long_wavelengths": 5.5, "electronic_permittivity": 30.2, "refractive_index_at_589_nm": 5.22, "refractive_index_at_589_nm_by_polarisation": {"across c": 4.62, "along c": 6.33}, "birefringence_at_long_wavelengths": 0.232, "birefringence_at_589_nm": 1.702, "abbe_number": null, "onset_of_direct_absorption_at_1_per_μm_eV": 0.6, "onset_above_band_gap_eV": 0.22, "onset_of_direct_absorption_at_10_per_μm_eV": 0.97, "direct_absorption_at_589_nm_per_μm": 71, "efficiency_of_an_ideal_solar_cell_0.5_μm_thick_by_direct_absorption_percent": 8.2}, "structure": {"cell": {"a": 4.113, "c": 16.597}, "sites": [["Sn", "2d", "1/3", "2/3", 0.1087], ["Sb", "2c", 0, 0, 0.3274], ["Se", "1a", 0, 0, 0], ["Se", "2d", "1/3", "2/3", 0.4166], ["Se", "2d", "1/3", "2/3", 0.7857]], "relaxed_in": "r²SCAN+rVV10", "starting_structure": "a calculated one, made by putting other elements into a structure from the Materials Project or the Crystallography Open Database and relaxing it with the learned potential PET-OMat"}, "ground_state": {"method": "r²SCAN+rVV10", "program": "dft", "energy_above_hull_meV_per_atom": 30, "magnetic_order": "none"}, "notes_on_the_results": {"notes": ["Every transition is moved up by 0.10 eV, which makes the least direct gap 0.38 eV, as in HSE06. That is also its band gap.", "The transition across r²SCAN+rVV10's least direct gap, at Γ, is weak: its Kane energy 2|p|²/m is 0.36 eV, as a mean over polarisations (0.00 across c and 1.1 along c). The first transition at that point whose mean Kane energy is 1 eV or more lies 0.85 eV higher.", "Some polarisation reaches 1 per μm at 0.53 eV, and at 0.61 eV all of them do, a spread of 0.08 eV. By axis, it is first reached at 0.61 eV across c and 0.53 eV along c.", "Up to 7 eV, the mean ε₂, smoothed, has a peak of 40 at 2.3 eV.", "Light of 589 nm lies above the direct gap, so the index there is the real part of a complex one, which we haven't tested and which can change fast with the wavelength. The mean index doesn't rise from 656 nm to 486, where it is 5.72 and 3.83, so it has no Abbe number.", "Sunlight (AM1.5G) offers 67.2 mA/cm² above the band gap of 0.38 eV, of which a film 500 nm thick on a mirror, with no reflection at its front, absorbs 64.0. With only the radiative loss of a perfect absorber with that gap, a film's efficiency would be 8.2%.", "Spin–orbit coupling, which is left out, narrows the least direct gap by 0.07 eV, and may move the onsets by as much.", "Spin–orbit coupling may invert these bands, which would make this spectrum's edge false.", "The onsets share the error of HSE06's gap. In our tests on 27 semiconductors to which it gave under 1 eV, HSE06 missed the measured gap by 0.2 eV on average.", "The remaining notes are on the crystal's structure and ground state.", "In r²SCAN+rVV10, a gap as narrow as this crystal's is often half the real one, or less."]}, "run_times": {"this_property": ["HSE06 single point with band energies, 3 runs (9 atoms, 98 k-points): from 23 s (bands at 4 k-points) to 49 s (bands at 6 k-points) on 16 vCPUs, summing to 1.9 min.", "r²SCAN+rVV10 single point with independent-particle optics, 2 runs (9 atoms, 225 k-points): 30 s (1 k-point for the optics, 13 empty bands) and 5.0 min (44 empty bands) on 4 vCPUs (AMD EPYC).", "Together these used 53 vCPU-minutes."]}}